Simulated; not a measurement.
{"formula": "Cs2Pb2S3", "space_group": "P2_1/c", "property": "effective masses", "method": {"name": "r²SCAN+rVV10 without spin–orbit coupling or phonons, as the bare bands' conductivity masses, averaged over each edge's carriers at 300 K", "program": "The DFT code and BoltzTraP2 26.3.1", "known_error": "Without spin–orbit coupling, masses in compounds of Tl, Pb, Bi, Po or At can be far off, and in our tests on two lead chalcogenides were about four times the measured ones or more."}, "notes": ["A carrier's mass is the harmonic mean over directions.", "The distance to the next band is the least at one k-point, among the states within 0.1 eV of the edge.", "Spin–orbit coupling on its heavy atoms can change the masses markedly.", "Coordinates of k are in the reciprocal axes of the conventional cell.", "The remaining notes are on the crystal's structure and ground state.", "Without spin–orbit coupling, the gap in r²SCAN+rVV10 of a compound of Pb, Bi or Po can be far wider than the real one, as it is in PbTe and Bi₂Te₃.", "With spin–orbit coupling a gap in r²SCAN+rVV10 is usually too narrow, so it needn't be nearer the real one than the gap without."], "caution": "The crystal's structure or ground state is in some doubt; see the notes after the results.", "values": {"electron_mass_mₑ": 0.45, "electron_masses_by_direction_mₑ": {"at 3° from c": 0.34, "along b": 0.52, "at 3° from the normal to the bc plane": 0.56}, "electron_density_of_states_mass_mₑ": 0.44, "effective_density_of_conduction_states_at_300_K_per_cm3": 7.2e+18, "conduction_bottom_at": "zone-boundary point k = (0.5, 0, 0)", "distance_to_the_next_conduction_band_eV": 0.37, "hole_mass_mₑ": 0.63, "hole_masses_by_direction_mₑ": {"at 9° from a": 0.39, "at 9° from the normal to the ab plane": 0.86, "along b": 0.91}, "hole_density_of_states_mass_mₑ": 0.64, "effective_density_of_valence_states_at_300_K_per_cm3": 1.3e+19, "valence_top_at": "Γ", "distance_to_the_next_valence_band_eV": 0.68}, "structure": {"cell": {"a": 7.287, "b": 8.378, "c": 8.214, "beta": 100.84}, "sites": [["Cs", "4e", 0.189, 0.1449, 0.387], ["Pb", "4e", 0.3161, 0.661, 0.4783], ["S", "2a", 0, 0, 0], ["S", "4e", 0.4469, 0.032, 0.7694]], "relaxed_in": "r²SCAN+rVV10", "starting_structure": "a calculated one from the Open Quantum Materials Database"}, "ground_state": {"method": "r²SCAN+rVV10", "program": "dft", "energy_above_hull_meV_per_atom": 10, "magnetic_order": "none"}, "notes_on_the_results": {"notes": ["The remaining notes are on the crystal's structure and ground state.", "Another structure of this formula, one from our own calculations in space group C2/c, lies 8 meV per atom below the crystal."]}, "run_times": {"this_property": ["r²SCAN+rVV10 single point with band energies, 6 runs (14 atoms, 24 k-points): from 4 s (bands at 26 k-points) to 34 s (bands at 250 k-points) on 16 vCPUs, summing to 89 s.", "BoltzTraP2, band interpolation and Boltzmann transport (14 atoms, 4 bands, 534 irreducible k-points): 14 s on 4 vCPUs (AMD EPYC).", "Together these used 25 vCPU-minutes."]}}